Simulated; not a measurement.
{"formula": "Pt2AuIn", "space_group": "I4/mmm", "property": "band gap", "method": {"name": "HSE06, without phonons or spin–orbit coupling", "program": "dft", "known_error": "In our tests HSE06 closed several narrow gaps, of up to 0.3 eV, and an optical one of 0.75 eV. A zero can also be false where the real crystal has a lower symmetry."}, "values": {"band_gap_eV": 0.0, "band_gap_with_spin_orbit_eV": null}, "structure": {"cell": {"a": 4.168, "c": 7.751}, "sites": [["Pt", "4d", 0, 0.5, 0.25], ["Au", "2a", 0, 0, 0], ["In", "2b", 0, 0, 0.5]], "relaxed_in": "r²SCAN", "starting_structure": "a calculated one from the Alexandria database"}, "ground_state": {"method": "r²SCAN", "program": "dft", "energy_above_hull_meV_per_atom": 40, "band_gap_eV": 0.0, "band_gap_with_spin_orbit_eV": 0.0, "magnetic_order": "none"}, "notes_on_the_results": {"notes": ["HSE06 with spin–orbit coupling wasn't run, since so plain a metal would have no gap with it either.", "The remaining notes are on the crystal's structure and ground state.", "Another structure of this formula, one built by analogy with a form of Pt₂CuIn, in space group P4/mmm, lies 28 meV per atom below the crystal."]}, "run_times": {"this_property": ["HSE06 single point with band energies (4 atoms, 245 k-points, bands at 8 k-points): 12 s on 16 vCPUs (AMD EPYC)."]}}